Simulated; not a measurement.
{"formula": "Mg6Ag2Al", "space_group": "Immm", "property": "plasma frequency and Fermi velocity", "method": {"name": "r²SCAN", "program": "The DFT code and BoltzTraP2 26.3.1", "known_error": "In our tests on 28 metals, its plasma frequencies missed the measured ones by 13% in the median and were mostly too high, most of all in the magnets Fe and FeSn, at 1.7 and 2.6 times the measured."}, "notes": ["BoltzTraP2 interpolated the bands from 4913 irreducible k-points. The sums over the Fermi surface are at 300 K, without spin–orbit coupling. The plasma frequency is Drude's, unscreened. All electrons are taken to have one mean free path λ, which isn't calculated. Correlations that make electrons heavier are left out."], "values": {"plasma_frequency_eV": 4.85, "rms_fermi_velocity_1e5_m_per_s": 7.66, "resistivity_times_mean_free_path_1e-16_ohm_m2": 17.1, "lowest_plasma_frequency_eV": 4.61, "highest_plasma_frequency_eV": 4.99, "resistivity_times_mean_free_path_along_best_axis_1e-16_ohm_m2": 15.9, "resistivity_times_mean_free_path_along_worst_axis_1e-16_ohm_m2": 19.2}, "structure": {"cell": {"a": 8.361, "b": 8.984, "c": 9.912}, "sites": [["Mg", "8l", 0, 0.2083, 0.1632], ["Mg", "8m", 0.3095, 0, 0.2509], ["Mg", "8n", 0.3119, 0.2898, 0], ["Ag", "4e", 0.1754, 0, 0], ["Ag", "4i", 0, 0, 0.3602], ["Al", "2b", 0, 0.5, 0.5], ["Al", "2d", 0.5, 0, 0.5]], "relaxed_in": "r²SCAN", "starting_structure": "a calculated one from the Alexandria database"}, "ground_state": {"method": "r²SCAN", "program": "dft", "energy_above_hull_meV_per_atom": 53, "magnetic_order": "none"}, "notes_on_the_results": {"notes": ["The plasma frequency is 4.99 eV along c, 4.95 along b and 4.61 along a, with a root mean square of 4.85. On their own k-mesh, these sums have 0.32 states per eV and atom at the Fermi level.", "The resistivity times λ is 15.9 × 10⁻¹⁶ Ω m² along c, 16.4 along b and 19.2 along a, with a harmonic mean of 17.1."]}, "run_times": {"this_property": ["r²SCAN single point with band energies, 16 runs (18 atoms, 5×5×5 k-mesh): from 8 s (bands at 46 k-points) to 2.0 min (bands at 983 k-points) on 16 vCPUs, summing to 12 min.", "BoltzTraP2, band interpolation and Boltzmann transport, 5 runs (18 atoms, 9 bands): from 6 s (46 irreducible k-points) to 24 s (1,728 irreducible k-points) on 4 vCPUs (AMD EPYC), summing to 53 s.", "BoltzTraP2, band interpolation and Boltzmann transport (18 atoms, 9 bands, 4,913 irreducible k-points): 79 s on 32 vCPUs (Intel Xeon).", "Together these used 3.8 vCPU-hours."]}}